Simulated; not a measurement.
{"formula": "C6H4KNO3", "space_group": "P2_1/c", "property": "Bader charges", "method": {"name": "r²SCAN+rVV10, with Bader's analysis of the density", "program": "our DFT code", "known_error": "In our tests on over 100 crystals, our DFT code's and VASP's mean charges of an element differed by 0.01 e in the median, and by about 0.3 e at most, in perchlorates, where our DFT code's match a calculation with all the electrons."}, "notes": ["Sites are numbered by element in the order of the structure's list, and are given only where an element's atoms differ by 0.05 e or more.", "A Bader charge is not an oxidation state: in a salt it's usually smaller, and in an alloy it also counts how the atoms share the space.", "Our own script averages the atoms' charges, and gives any maximum of the density on a bond between two like atoms of a non-metal or metalloid to those atoms.", "The remaining notes are on the crystal's structure and ground state.", "The gap in r²SCAN+rVV10 is typically 20 to 30% too narrow, by our tests."], "structure": {"cell": {"a": 3.586, "b": 23.703, "c": 8.037, "beta": 110.19}, "sites": [["K", "4e", 0.1628, 0.0257, 0.2072], ["C", "4e", 0.0826, 0.7121, 0.7157], ["C", "4e", 0.1115, 0.6729, 0.8447], ["C", "4e", 0.0842, 0.1205, 0.6986], ["C", "4e", 0.1382, 0.1989, 0.9619], ["C", "4e", 0.3042, 0.1046, 0.8808], ["C", "4e", 0.3211, 0.1478, 0.008], ["O", "4e", 0.1675, 0.5961, 0.0963], ["O", "4e", 0.2827, 0.0424, 0.5811], ["O", "4e", 0.4631, 0.0567, 0.9311], ["N", "4e", 0.0649, 0.0847, 0.5569], ["H", "4e", 0.2263, 0.7528, 0.7496], ["H", "4e", 0.1614, 0.23, 0.0639], ["H", "4e", 0.2768, 0.6816, 0.9829], ["H", "4e", 0.4932, 0.1384, 0.1451]], "relaxed_in": "r²SCAN+rVV10", "starting_structure": "a measured one from the Crystallography Open Database"}, "values": {"mean_charges_e": {"K": 0.89, "C": 0.18, "O": -0.8, "N": 0.22, "H": 0.06}, "charges_of_unlike_sites_e": {"C1": -0.01, "C2": -0.02, "C3": 0.3, "C4": -0.05, "C5": 0.9, "C6": -0.06, "O1": -0.59, "O2": -0.56, "O3": -1.26}, "mean_basin_volumes_Å3": {"K": 18.6, "C": 9.9, "O": 15.0, "N": 7.2, "H": 6.6}}, "ground_state": {"method": "r²SCAN+rVV10", "program": "our DFT code", "energy_above_hull_meV_per_atom": 417, "magnetic_order": "none"}, "notes_on_the_results": {"notes": ["The basins leave out 2% of the cell, where the density is under 0.001 electrons per bohr³."]}, "run_times": {"this_property": ["Our DFT code, r²SCAN+rVV10 single point with Bader charges (60 atoms, 64 k-points): 43 s on 16 vCPUs (AMD EPYC)."]}}